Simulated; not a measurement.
{"material": "amorphous Ge₃₇Si₂₄S₃₉", "family": "selector and phase-change alloys", "design": {"base": "Ge", "second": "Si", "second_percent": 24, "third": "S", "third_percent": 39, "fourth": null, "fourth_percent": 0}, "nominal_atomic_percent": {"Ge": 37.0, "S": 39.0, "Si": 24.0}, "method": "One cell of this glass, which learned potentials quenched from the melt and DFT then relaxed. One cell's values scatter about the glass's. The melts were cooled under a load, which was chosen to bring six trial glasses near their measured densities. So fast a quench leaves more disorder than a real glass has, and the composition may really crystallise or unmix. VASP then calculated the cells in r²SCAN+rVV10 at one k-point, without spin. A cell counts as relaxed if no force is over 0.15 eV/Å. A learned potential proposes how the ions follow a strain or a field, and directions in which it slides are pinned. That can leave one cell's modulus a fifth too high. The moduli are Voigt's averages, an upper bound. Neighbours are counted within 0.4 Å of the sum of their covalent radii but not across four-membered rings, and their means are over the atoms. The mean bond length averages each kind of bond's median. The formation energy is from the elements' crystals and molecules, whose runs had their own cutoff and k-meshes, with no correction. The electrons' responses are plain r²SCAN's. The spectrum is of independent electrons on a finer mesh, with the empty bands raised by HSE06's shift. Tauc's line is fitted where α is 100,000 to 400,000 per cm. The index is at 1550 nm, from that spectrum alone. The index leaves out the defects' absorption, below the Tauc gap or under 0.25 eV in r²SCAN. A nearly gapless cell's index can be a fifth from the others'.", "check_against_measurements": {"summary": "Against measurements on chalcogenide films and glasses, this method's mean error, and its root-mean-square error in a change, were: density 3% low and 4% (32 cases, and 1 with no value); Young's modulus 14% low and 20% (32 cases); index 7% high and 11% (18 cases); dielectric constant κ 4% high and 24% (8 cases, and 2 with no value); Tauc gap 22% low and 29% (27 cases). Over amorphous materials of all sorts, they were 1% high and 2% for 50 bond lengths, and 1% high and 13% for 53 coordination numbers. Between like materials the Tauc gap did no better than predicting no change. There were too few cases to judge dielectric constant κ. No formation energy or thermal conductivity was compared.", "properties": {"density": {"bar": "met", "least_change_taken_as_resolved": "10%"}, "Young's modulus": {"bar": "missed, with an error in a change of 20%, against a bar of 13% and 44% for predicting no change", "least_change_taken_as_resolved": "22%"}, "refractive index": {"bar": "missed, with an error in a change of 11%, against a bar of 3.5% and 22% for predicting no change", "least_change_taken_as_resolved": "13%"}, "mean bond length": {"bar": "missed, with an error in a change of 2.7% among films, against a bar of 2% and 22% for predicting no change", "least_change_taken_as_resolved": "4%"}, "mean coordination number": {"bar": "missed, with an error in a change of 13% (15% among films), against a bar of 10% and 69% for predicting no change", "least_change_taken_as_resolved": "17%"}}, "failed": {"Tauc gap, between like materials": "an error in a change of 29%, against a bar of 9% and 24% for predicting no change"}}, "caution": "Some of these results are doubtful; see the notes after them.", "atoms_in_the_cell": {"Ge": 37, "S": 39, "Si": 24}, "density_g_per_cm3": 3.323, "youngs_modulus_gpa": 49.019, "mean_coordination": 3.16, "mean_bond_length_angstrom": 2.328, "formation_energy_ev_per_atom": -0.195, "static_dielectric_constant": 13.797, "refractive_index": 3.156, "tauc_gap_ev": 1.046, "bulk_modulus_gpa": 34.178, "shear_modulus_gpa": 19.437, "electronic_dielectric_constant": 9.29, "hse06_gap_between_levels_at_gamma_ev": 1.089, "failures": [], "structure_from_the_learned_potential": {"cubic_cell_side_angstrom": 13.265, "positions_angstrom": {"Ge": [[1.992, 8.847, 2.755], [5.853, 4.15, 12.56], [5.274, 5.046, 8.459], [0.985, 2.211, 8.076], [3.294, 1.619, 7.265], [1.921, 12.781, 2.496], [4.907, 6.287, 2.652], [10.676, 12.177, 10.299], [1.844, 5.72, 0.476], [4.583, 7.3, 11.564], [11.572, 5.286, 0.546], [6.271, 1.828, 13.138], [9.674, 4.68, 12.173], [7.737, 13.035, 2.218], [8.217, 7.727, 1.015], [8.807, 9.896, 13.113], [4.971, 10.06, 1.111], [6.613, 6.373, 6.819], [8.495, 3.022, 10.448], [9.387, 10.119, 10.744], [4.29, 5.784, 0.266], [7.814, 5.347, 0.317], [6.941, 11.46, 0.347], [8.525, 3.865, 2.169], [13.2, 12.338, 10.995], [6.545, 13.085, 11.675], [10.3, 8.328, 9.171], [1.639, 8.292, 0.375], [8.619, 0.461, 10.271], [3.421, 6.4, 9.536], [4.109, 0.215, 11.048], [3.558, 10.757, 3.053], [2.536, 6.809, 5.804], [4.462, 8.436, 8.542], [4.258, 3.772, 6.421], [5.098, 4.152, 3.983], [4.679, 7.93, 6.201]], "S": [[3.434, 11.046, 11.038], [0.741, 11.633, 0.736], [4.899, 0.551, 8.575], [9.958, 6.248, 10.397], [0.235, 2.178, 0.233], [1.92, 3.178, 9.976], [11.58, 5.587, 7.351], [7.42, 10.617, 9.698], [3.746, 2.865, 2.691], [5.681, 0.091, 3.152], [11.971, 10.362, 3.364], [11.438, 1.036, 6.456], [8.147, 0.388, 8.058], [8.071, 5.545, 5.287], [12.371, 7.463, 5.123], [11.782, 3.237, 9.914], [11.39, 3.647, 4.425], [9.805, 7.611, 2.611], [10.099, 1.517, 13.144], [10.401, 11.449, 0.561], [12.439, 8.807, 0.076], [0.668, 12.922, 8.782], [10.814, 11.378, 8.125], [2.188, 4.694, 6.526], [3.239, 0.24, 0.648], [8.914, 3.697, 8.299], [13.229, 10.025, 10.166], [9.127, 11.998, 5.296], [3.01, 13.039, 5.961], [0.707, 10.164, 6.523], [0.243, 6.484, 10.207], [7.558, 1.926, 5.342], [6.833, 7.585, 11.222], [12.077, 0.525, 2.873], [8.092, 7.928, 7.82], [7.0, 9.408, 3.919], [1.334, 5.289, 2.63], [5.955, 11.283, 6.338], [6.188, 3.72, 10.249]], "Si": [[1.081, 10.813, 8.551], [8.286, 1.796, 1.056], [6.709, 8.657, 9.357], [2.687, 6.724, 3.438], [4.289, 12.085, 7.39], [0.193, 4.252, 12.877], [0.555, 8.014, 6.615], [10.946, 1.543, 4.433], [12.231, 10.667, 1.288], [12.493, 7.206, 8.444], [3.352, 10.489, 8.892], [0.243, 4.333, 10.576], [9.871, 12.902, 7.055], [10.575, 4.736, 8.976], [5.125, 9.922, 4.855], [10.873, 3.891, 2.35], [11.698, 7.405, 1.645], [7.413, 3.77, 4.251], [8.828, 0.548, 4.223], [12.982, 8.466, 3.352], [3.626, 9.314, 12.482], [11.657, 1.966, 1.343], [4.778, 1.291, 1.663], [6.218, 8.298, 2.253]]}}, "structure_relaxed_by_dft": {"cubic_cell_side_angstrom": 13.209, "positions_angstrom": {"Ge": [[1.942, 8.806, 2.733], [5.783, 4.115, 12.539], [5.213, 4.959, 8.424], [0.988, 2.329, 7.928], [3.283, 1.587, 7.157], [1.919, 12.768, 2.463], [4.849, 6.245, 2.661], [10.683, 12.184, 10.513], [1.766, 5.702, 0.479], [4.477, 7.244, 11.486], [11.473, 5.229, 0.466], [6.264, 1.792, 13.092], [9.545, 4.768, 12.055], [7.709, 12.92, 2.239], [8.12, 7.683, 0.949], [8.744, 9.759, 12.883], [4.893, 10.043, 1.104], [6.589, 6.271, 6.826], [8.443, 2.996, 10.454], [9.456, 9.999, 10.515], [4.213, 5.735, 0.252], [7.719, 5.315, 0.325], [6.926, 11.369, 0.34], [8.481, 3.82, 2.16], [0.116, 12.348, 11.011], [6.534, 12.985, 11.632], [10.433, 8.955, 8.352], [1.578, 8.254, 0.356], [8.628, 0.443, 10.328], [3.285, 6.316, 9.451], [4.138, 0.229, 11.012], [3.509, 10.721, 3.09], [2.488, 6.781, 5.798], [4.401, 8.368, 8.536], [4.265, 3.718, 6.33], [5.119, 4.108, 3.937], [4.674, 7.818, 6.178]], "S": [[3.368, 11.021, 10.997], [0.677, 11.614, 0.728], [4.915, 0.582, 8.494], [9.933, 6.311, 10.443], [0.277, 2.137, 0.275], [1.909, 3.115, 9.913], [11.54, 5.576, 7.417], [7.369, 10.555, 9.656], [3.703, 2.859, 2.646], [5.654, 0.093, 3.177], [11.894, 10.263, 3.35], [11.352, 1.196, 6.48], [8.13, 0.335, 8.106], [8.049, 5.507, 5.245], [12.28, 7.392, 5.119], [11.692, 3.229, 9.918], [11.358, 3.694, 4.382], [9.735, 7.601, 2.546], [10.099, 1.455, 13.107], [10.254, 11.317, 0.605], [12.371, 8.758, 0.035], [0.916, 12.93, 8.801], [11.046, 11.611, 8.235], [2.168, 4.613, 6.398], [3.263, 0.214, 0.591], [8.847, 3.697, 8.325], [0.03, 10.046, 10.138], [9.22, 11.938, 5.344], [3.035, 12.898, 5.919], [0.684, 10.111, 6.489], [0.232, 6.43, 10.282], [7.542, 1.884, 5.392], [6.74, 7.517, 11.181], [12.047, 0.515, 2.929], [7.978, 7.825, 7.764], [6.987, 9.363, 3.837], [1.282, 5.249, 2.659], [5.997, 11.184, 6.298], [6.09, 3.635, 10.233]], "Si": [[1.111, 10.814, 8.49], [8.283, 1.732, 1.068], [6.666, 8.599, 9.308], [2.64, 6.693, 3.432], [4.349, 12.023, 7.358], [0.186, 4.189, 12.815], [0.519, 7.956, 6.64], [10.894, 1.588, 4.433], [12.129, 10.606, 1.274], [12.382, 7.251, 8.521], [3.363, 10.453, 8.847], [0.244, 4.287, 10.525], [9.885, 12.927, 7.099], [10.479, 4.792, 9.042], [5.125, 9.826, 4.835], [10.833, 3.857, 2.313], [11.616, 7.331, 1.599], [7.413, 3.708, 4.261], [8.807, 0.519, 4.261], [12.895, 8.368, 3.343], [3.568, 9.293, 12.395], [11.636, 1.917, 1.358], [4.761, 1.272, 1.668], [6.142, 8.258, 2.198]]}}, "notes_on_the_results": {"known_limit": "A later test found that the cells of amorphous Ge₃₇Si₂₄S₃₉ have partly unmixed. On average, Ge is 58% of the atoms in a cell's richer half and 14% in the other, where a random mix would give about 45% and 29%. The means over the cells may therefore depend on their size, and needn't be a uniform film's."}, "run_times": ["melt and quench on a learned NEP in LAMMPS, and an anneal on PET-MAD-S 1.6, 6 runs (100 atoms): 1,198 to 1,585 s each on 4 vCPUs (AMD EPYC).", "r²SCAN+rVV10 relaxation in VASP, 6 runs (100 atoms): 375 to 1,338 s each on 16 vCPUs (AMD EPYC, Intel Xeon).", "r²SCAN response to a field in VASP, 4 runs (100 atoms): 1,176 to 2,385 s each on 16 vCPUs (AMD EPYC, Intel Xeon).", "r²SCAN+rVV10 force constants in VASP, 4 runs (100 atoms): 428 to 744 s each on 16 vCPUs (AMD EPYC, Intel Xeon).", "r²SCAN+rVV10 elastic constants in VASP, 6 runs (100 atoms): 760 to 1,409 s each on 16 vCPUs (AMD EPYC).", "HSE06 levels in VASP, 4 runs (100 atoms): 112 to 219 s each on 16 vCPUs (AMD EPYC).", "r²SCAN optical spectrum in VASP, 4 runs (100 atoms): 391 to 756 s each on 16 vCPUs (AMD EPYC)."]}